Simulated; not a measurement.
{"formula": "K2Ca6Si4O15", "space_group": "P2/c", "property": "point defect", "of": {"defect": "La on Ca's site", "site": ["Ca", "4g", 0.4898, 0.2342, 0.4194]}, "method": {"name": "HSE06 supercell at one k-point, with the atoms held where r²SCAN left them after a search in PBEsol, and corrected for its size", "program": "VASP 6.6.1, with our DFT code for the band gap and the permittivities, and pydefect 0.10.1 for the correction"}, "notes": ["This La has its usual valence at a charge of +1, so at −1 the last electrons may be trapped on the host's atoms beside it. Only the nearest neighbours are listed, so longer bonds may be left out.", "The remaining notes are on the crystal's structure and ground state.", "The gap in r²SCAN is typically 20 to 30% too narrow, by our tests."], "caution": "Some of these results are doubtful; see the notes after them.", "structure": {"cell": {"a": 7.381, "b": 5.544, "c": 17.156, "beta": 90.33}, "sites": [["K", "4g", 0.0265, 0.2474, 0.417], ["Ca", "2e", 0, 0.7034, 0.25], ["Ca", "2f", 0.5, 0.6505, 0.25], ["Ca", "4g", 0.2455, 0.261, 0.5909], ["Ca", "4g", 0.4898, 0.2342, 0.4194], ["Si", "4g", 0.2241, 0.2114, 0.2369], ["Si", "4g", 0.2673, 0.2492, 0.9341], ["O", "2e", 0, 0.2574, 0.25], ["O", "4g", 0.0726, 0.252, 0.8876], ["O", "4g", 0.2464, 0.072, 0.7156], ["O", "4g", 0.2751, 0.0256, 0.9979], ["O", "4g", 0.2732, 0.3903, 0.1646], ["O", "4g", 0.2935, 0.4937, 0.9867], ["O", "4g", 0.3224, 0.3141, 0.3129], ["O", "4g", 0.4473, 0.2075, 0.8806]], "relaxed_in": "r²SCAN", "starting_structure": "a calculated one from the Open Quantum Materials Database"}, "values": {"host_band_gap_eV": 6.66, "stable_charges": null, "transition_levels": [{"charges": "+1/-1", "above_valence_band_eV": null, "below_conduction_band_eV": null}]}, "ground_state": {"method": "r²SCAN", "program": "our DFT code", "energy_above_hull_meV_per_atom": 0, "magnetic_order": "none"}, "notes_on_the_results": {"notes": ["Charges from +1 to −1 were calculated, in a supercell of 108 atoms whose images lie 9.2 Å apart. There, at one mean-value k-point, away from Γ, VASP relaxed 13 defect structures with PBEsol, and then, with r²SCAN, the best at each charge that the defect held. A relaxation stops, often at its first step in the second functional, once it is predicted to gain under 4 meV more in the first or 8 meV in the second, and that gain is counted. One that runs out of steps may have up to 50 meV left. The size correction (after Kumagai and Oba) uses a static permittivity of 8.8 to 10.5 by axis. Of three sites it is on the one that is lowest at a charge of +1, by 0.44 and 0.65 eV in PBEsol. Its other charges were started only there, and on another site its levels may differ. Of the four sites that Ca has, only three were calculated.", "VASP then ran HSE06 on three of the defect's structures and on the perfect cell, with the atoms held. Those are the states that were stable in r²SCAN or might become so, with any other spin that lay lowest in PBEsol but that neither of the two could hold, and the hybrid hasn't tested any other charge. The valence-band top is the perfect cell's highest level, moved by r²SCAN's step from its k-point to the true top, and the gap of 6.7 eV is HSE06's by our DFT code.", "The study in r²SCAN has these doubts. At a charge of 0 the electron settles on La, whose empty 4f levels r²SCAN puts too low, so that charge's energy and levels aren't settled. Whether a charge more negative than 0 is stable isn't known, since that turns on an energy that this method can't give. The hybrid ran only on its structures, so a level beside a charge of 0 isn't settled here either.", "As the Fermi level rises through the gap, the defect's charge seems to go from +1 to −1. (+1/−1) isn't settled: at a charge of 0, the study in r²SCAN, with self-interaction taken out, traps its electron, and the hybrid binds it less than that study does, and by under 0.6 eV if at all, on a structure from that study. Whatever that state's energy, the charges +1 and −1 cross 5.90 eV above the valence-band top and 0.76 eV below the conduction-band bottom, so the donor level is at least that deep. The charge of −1 may not be stable at all, since the state at a charge of 0 may lie lower.", "Counting from the valence-band top, the study from r²SCAN's energies, in the same gap, has (+1/0) at 5.17 eV; (0/−1) unsettled at 6.50 eV. That study's energy at a charge of 0 isn't plain r²SCAN's, whose self-interaction tends to spread a carrier. The trapped electron's energy is taken from its orbital, as calculated in the same structure without that carrier. Not all of that study's levels are settled.", "At a charge of +1, it has 7 O at 2.29 to 2.60 Å, where Ca had 7 O at 2.24 to 2.68 Å. At a charge of −1, it has 7 O at 2.26 to 2.74 Å, where Ca had 7 O at 2.24 to 2.68 Å, and one Si atom has moved 0.8 Å off its site.", "With self-interaction taken out, the study in r²SCAN traps an electron 1.49 eV from the conduction-band bottom, at a charge of 0. Methods can differ by half an eV or more on such a carrier, even on one structure.", "Where La has a partly filled d or f shell, its levels are less sure, since its structures and spins come from semilocal functionals, and a hybrid too can misplace such a shell. At a charge of −1 the extra electrons spread widely from each of the search's usual starting structures that settled in PBEsol, whose conduction band lies too low. So four distorted starting structures were relaxed again at a k-point where that band lies 0.60 eV higher. The lowest structure that kept those electrons localised was relaxed in r²SCAN at the usual k-point, and kept them there too.", "These further numbers aren't settled. A state at a charge of 0 isn't counted, since a carrier is bound less than in r²SCAN with its self-interaction taken out. If it is counted, then by HSE06's own states, at +1, 0 and −1, the metastable (+1/0) lies 0.06 eV below the conduction-band bottom.", "HSE06 often makes so wide a gap too narrow, by a few tenths of an eV or, in the widest, by over 2 eV, so levels may lie further from one edge or both than is given, and one just inside the true gap may be missed."], "on_the_method": {"known_error": "Twenty donors' levels were 0.13 eV from measured ones on average, but the eight deeper than 0.1 eV were 0.3 off and the worst 1.2."}}, "run_times": {"this_property": ["Our DFT code, r²SCAN single point (54 atoms, 12 k-points): 25 s on 4 vCPUs (AMD EPYC).", "Our DFT code, HSE06 single point with band energies (54 atoms, 8 k-points, bands at 3 k-points): 7.2 min on 16 vCPUs (AMD EPYC).", "Our DFT code, r²SCAN single point with band energies (54 atoms, 24 k-points, bands at 4 k-points): 17 s on 16 vCPUs (AMD EPYC).", "Our DFT code, r²SCAN DFPT Γ-point phonons, permittivity and Born charges with their ground state (54 atoms, 12 k-points, further k-points of its own for the field's response): 3.1 min on 16 vCPUs (AMD EPYC).", "pydefect, finite-size charge corrections, 21 runs: 3 to 5 s each on 4 vCPUs, summing to 79 s.", "Its runs, timed or not, include those on the perfect crystal, and the semilocal search for the defect's structures."]}}